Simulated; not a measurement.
{"molecule": "MoSF", "what": "How fluorosulfidomolybdenum ionises, takes up an electron and breaks into ions, in the gas", "formula": "FMoS", "about": "Each species is calculated as one molecule in vacuum, in its lowest form found. Molecules are chosen to fill series, and some have never been made.", "series": ["The ions of MoFX (X doubly bound), in the gas", "The ions of MoSFₙ, in the gas", "Ions by the loss of X from MoFX (X doubly bound), in the gas", "Ions by the loss of S from MoSFₙ, in the gas", "Ions by the loss of F from MoFX (X doubly bound), in the gas", "Ions by the loss of F from MoSFₙ, in the gas"], "method": {"program": "PySCF 2.15.1, with density fitting. Our own code converges most of its orbitals, by direct minimisation, moves the atoms, and does some of its sums in a faster order.", "structures": "Relaxed in ωB97X-D3(BJ) and def2-TZVP (def2-SVP on C and H past 12 atoms), with core potentials beyond Kr, and with diffuse s and p functions for an anion. Differences of its forces gave the harmonic vibrations. Hirshfeld's charges and spins rest on spherical, spin-restricted Hartree–Fock atoms in their ground configurations, with fractional fillings.", "search": "A neutral's shapes, conformers and spins were searched with the learned potential OrbMol-v2, and then with DFT. Each ion was relaxed in its likely spins, first in def2-SVP, from the neutral's structure, from forms that the potential proposed and, with up to 8 atoms, from stretched and bent ones. It's the lowest form that any start reached, even if its bonds changed. Other isomers weren't searched for, and may lie lower.", "energies": "Differences of single points on those structures, with all electrons and scalar relativity (X2C), in x2c-TZVPPall with diffuse s, p and d functions (on H, x2c-TZVPall with a diffuse s). Each electronic state is the lowest found in ωB97X-D3(BJ), and the other methods start from it. Open shells are unrestricted, and so is a singlet where that was found to lower it. The main method is ωB97M-V, whose VV10 term is added after convergence, and B2GP-PLYP is a double hybrid. Each species has the spin that is lowest in ωB97M-V, unless all three other functionals put another lower. PBE0, and r²SCAN more so, tend to spread a hole or an extra electron too widely, which makes such ions too stable. An anion counts only if it holds its electron, in ωB97M-V and at its own structure, since the energy of one that doesn't depends on the basis.", "CCSD(T)": "On BHandHLYP's determinant of the same state, in x2c-QZVPPall with diffuse s to f functions (on H, x2c-TZVPPall with diffuse s and p). The empty orbitals are cut to the natural ones with fillings over about 10⁻⁴, and MP2 adds the rest. The valence is correlated, with the outer core of groups 1 to 12 and the filled d shell of groups 13 and 14. It isn't extrapolated to a complete basis.", "shared_terms": "Every method's value includes the same spin–orbit shift, from two-component X2C with Boettger's screening, in a split-valence basis, with 30% exact and 70% non-collinear Slater exchange, whose spin part is scaled where a transition metal's spin would otherwise change. In tests that scaling itself lowered a state by up to 0.14 eV (2% of an ionisation energy), and which states had it isn't recorded. The shift can also miss much of a degenerate level's lowering, which matters most in small radicals of heavy metals. Adiabatic values and thresholds are for 0 K, with the same unscaled zero-point energies. Vertical ones have none. An affinity is positive where the anion lies below the neutral.", "neutrals_whose_search_was_refined_in_PBE0-D3(BJ)_in_dft": ["MoF"]}, "checks_against_measurements": ["On 24 measured vertical ionisation energies of transition metals' compounds (d⁰ and d¹⁰ halides and oxides, metallocenes and two carbonyls), ωB97M-V is off by a mean of 0.22 eV (2.3%), which passes the limit of 5% that was set beforehand, as do its trends. It had no case like this one, so this counts as unchecked.", "On 23 measured adiabatic ionisation energies of transition metals' compounds (small oxides, carbonyls, Cp compounds and three monofluorides), ωB97M-V is off by a mean of 0.22 eV (2.9%), which passes the limit of 5% that was set beforehand, as do its trends. It had no case like this one, so this counts as unchecked.", "On 36 measured adiabatic electron affinities of transition metals' compounds (mostly oxides and carbonyls, with only two halides), ωB97M-V is off by a mean of 0.20 eV (9.8%), which passes the limit of 12% that was set beforehand, as do its trends. It had no case like this one, so this counts as unchecked.", "On 14 measured vertical detachment energies (two thirds of them of metal halides' closed-shell anions), ωB97M-V is off by a mean of 0.13 eV (2.7%), but that is too few to judge. It gave no value for 1 more. Its mean signed error is -2.0%, and its largest is 0.22 eV. Its differences between related molecules are 17% off, and 5 of the 5 that are clearly not zero have the right sign. The other methods' mean errors are PBE0-D3(BJ) 11.1% on 14, r²SCAN-D4 15.0% on 14, B2GP-PLYP-D3(BJ) 5.4% on 14, CCSD(T) 1.2% on 14.", "On 16 measured thresholds of dissociative ionisation (of halomethanes, three hydrides and three carbonyls), ωB97M-V is off by a mean of 0.25 eV (2.1%), which passes the limit of 3% that was set beforehand, as do its trends. It had no case like this one, so this counts as unchecked.", "Vertical affinities and the other thresholds have no check of their own."], "check_of_the_search": "120 of these molecules, of up to 25 atoms, were drawn at random and calculated again from other starts, with twice the search. Of 63 main-group ones, 59 kept their ionisation energies and adiabatic affinity within 0.05 eV (about 0.5% of an ionisation energy), and in 1 a value changed by over 0.2 eV or only one search found the ion. Of 57 with a transition metal, 54 kept their ionisation energies and adiabatic affinity within 0.05 eV (about 0.5% of an ionisation energy), and in none a value changed by over 0.2 eV or only one search found the ion.", "check_in_a_second_code": "Psi4 1.11 repeated ωB97M-V's single points for 56 small molecules drawn at random, from its own first guess and with no search for the electronic state. Of 99 adiabatic ionisation energies and affinities, 88 agree within 0.02 eV (about 0.2% of an ionisation energy, or 1% of an affinity), and 9 differ by over 0.1 eV. In 8 of those Psi4's total energies are the higher, as they would be if it stopped in a higher state. The median difference is 0.3 meV. ", "doubts": ["Some of these results are doubtful; see the notes after them."], "ionisation": {"vertical_ionisation_energy": {"eV": {"ωB97M-V": 8.66, "PBE0-D3(BJ)": 8.75, "r²SCAN-D4": 8.78, "B2GP-PLYP-D3(BJ)": 8.83, "CCSD(T)": 8.73}, "agreement": "They agree on its sign, and span 0.17 eV (2% of ωB97M-V's).", "of_which_eV": {"spin–orbit": 0.0}}, "adiabatic_ionisation_energy": {"eV": {"ωB97M-V": 8.43, "PBE0-D3(BJ)": 8.49, "r²SCAN-D4": 8.45, "B2GP-PLYP-D3(BJ)": 8.45, "CCSD(T)": 8.47}, "agreement": "They agree on its sign, and span 0.06 eV (1% of ωB97M-V's).", "of_which_eV": {"zero-point": 0.01, "spin–orbit": 0.0}}, "the_ion's_relaxation_from_the_neutral's_structure_in_ωB97M-V_eV": -0.24, "the_orbital_that_is_emptied_in_ωB97M-V": {"percent_on": {"Mo 4d": 38, "Mo 5s": 38, "S 3p": 16, "beyond the free atoms' filled and partly filled shells": 6}, "rms_radius_Å": 1.7, "without_that_electron_it_is_a": "triplet"}}, "attachment": {"vertical_electron_affinity": {"eV": {"ωB97M-V": 1.63, "PBE0-D3(BJ)": 1.3, "r²SCAN-D4": 1.19, "B2GP-PLYP-D3(BJ)": 1.53, "CCSD(T)": 1.51}, "agreement": "They agree on its sign, and span 0.44 eV (27% of ωB97M-V's).", "of_which_eV": {"spin–orbit": 0.02}}, "adiabatic_electron_affinity": {"eV": {"ωB97M-V": 1.72, "PBE0-D3(BJ)": 1.71, "r²SCAN-D4": 1.66, "B2GP-PLYP-D3(BJ)": 1.61, "CCSD(T)": 1.61}, "agreement": "They agree on its sign, and span 0.11 eV (6% of ωB97M-V's).", "of_which_eV": {"zero-point": 0.01, "spin–orbit": 0.0}}, "anion's_vertical_detachment_energy": {"eV": {"ωB97M-V": 1.94, "PBE0-D3(BJ)": 1.92, "r²SCAN-D4": 1.82, "B2GP-PLYP-D3(BJ)": 1.99, "CCSD(T)": 1.83}, "agreement": "They agree on its sign, and span 0.17 eV (9% of ωB97M-V's).", "of_which_eV": {"spin–orbit": 0.0}}, "the_ion's_relaxation_from_the_neutral's_structure_in_ωB97M-V_eV": -0.09, "the_extra_electron's_orbital_in_the_relaxed_anion_in_ωB97M-V": {"percent_on": {"S 3p": 47, "Mo 4d": 44, "beyond the free atoms' filled and partly filled shells": 5}, "rms_radius_Å": 1.9, "without_that_electron_it_is_a": "quartet"}}, "breaking": {"a_threshold_is": "The least energy that an electron has to bring, for two parts at rest in their lowest forms. An ion can appear later than that, since no barrier or rate of breaking is calculated, and attachment happens only at the molecule's resonances, which aren't calculated either. A negative threshold means that the step gives out energy. To break a bond into neutrals or an ion pair, an electron usually has to excite the molecule first, which can take several eV more than the energy given. Only the breaks that are listed were calculated, and another, such as one within a ligand or the loss of H2 or HX, may need less.", "breaks": [{"parts": [{"species": "MoF", "name": "molybdenum monofluoride", "spins": {"MoF": "sextet", "MoF⁺": "quintet", "MoF⁻": "quintet"}, "in_ωB97M-V_eV": {"adiabatic ionisation energy": 7.86, "adiabatic electron affinity": 0.88}}, {"species": "S", "name": "sulfur atom", "spins": {"S": "triplet", "S⁺": "quartet", "S⁻": "doublet"}, "in_ωB97M-V_eV": {"adiabatic ionisation energy": 10.38, "adiabatic electron affinity": 2.13}}], "thresholds": [{"bond dissociation energy at 0 K": "MoSF → MoF + S", "eV": {"ωB97M-V": 4.44, "PBE0-D3(BJ)": 4.49, "r²SCAN-D4": 4.67, "B2GP-PLYP-D3(BJ)": 4.67, "CCSD(T)": 4.67}, "agreement": "They agree on its sign, and span 0.23 eV (5% of ωB97M-V's).", "of_which_eV": {"zero-point": -0.05, "spin–orbit": 0.0}}, {"dissociative ionisation": "e⁻ + MoSF → MoF⁺ + S + 2 e⁻", "eV": {"ωB97M-V": 12.3, "PBE0-D3(BJ)": 12.53, "r²SCAN-D4": 12.93, "B2GP-PLYP-D3(BJ)": 12.57, "CCSD(T)": 12.68}, "agreement": "They agree on its sign, and span 0.63 eV (5% of ωB97M-V's).", "of_which_eV": {"zero-point": -0.04, "spin–orbit": -0.01}, "dissociation_energy_of_MoSF⁺_into_these_in_ωB97M-V_eV": 3.87}, {"dissociative ionisation": "e⁻ + MoSF → MoF + S⁺ + 2 e⁻", "eV": {"ωB97M-V": 14.83, "PBE0-D3(BJ)": 14.88, "r²SCAN-D4": 15.05, "B2GP-PLYP-D3(BJ)": 14.93, "CCSD(T)": 14.92}, "agreement": "They agree on its sign, and span 0.22 eV (1% of ωB97M-V's).", "of_which_eV": {"zero-point": -0.05, "spin–orbit": 0.0}, "dissociation_energy_of_MoSF⁺_into_these_in_ωB97M-V_eV": 6.4}, {"dissociative attachment": "e⁻ + MoSF → MoF⁻ + S", "eV": {"ωB97M-V": 3.56, "PBE0-D3(BJ)": 3.84, "r²SCAN-D4": 4.06, "B2GP-PLYP-D3(BJ)": 3.87, "CCSD(T)": 3.73}, "agreement": "They agree on its sign, and span 0.50 eV (14% of ωB97M-V's).", "of_which_eV": {"zero-point": -0.05, "spin–orbit": 0.0}, "dissociation_energy_of_MoSF⁻_into_these_in_ωB97M-V_eV": 5.28}, {"dissociative attachment": "e⁻ + MoSF → MoF + S⁻", "eV": {"ωB97M-V": 2.31, "PBE0-D3(BJ)": 2.42, "r²SCAN-D4": 2.54, "B2GP-PLYP-D3(BJ)": 2.66, "CCSD(T)": 2.64}, "agreement": "They agree on its sign, and span 0.35 eV (15% of ωB97M-V's).", "of_which_eV": {"zero-point": -0.05, "spin–orbit": -0.02}, "dissociation_energy_of_MoSF⁻_into_these_in_ωB97M-V_eV": 4.03}, {"ion pair": "e⁻ + MoSF → MoF⁺ + S⁻ + e⁻", "eV": {"ωB97M-V": 10.18, "PBE0-D3(BJ)": 10.46, "r²SCAN-D4": 10.8, "B2GP-PLYP-D3(BJ)": 10.56, "CCSD(T)": 10.65}, "agreement": "They agree on its sign, and span 0.62 eV (6% of ωB97M-V's).", "of_which_eV": {"zero-point": -0.04, "spin–orbit": -0.03}}]}, {"parts": [{"species": "MoS", "name": "molybdenum monosulfide", "spins": {"MoS": "quintet", "MoS⁺": "quartet", "MoS⁻": "sextet"}, "in_ωB97M-V_eV": {"adiabatic ionisation energy": 7.34, "adiabatic electron affinity": 1.55}}, {"species": "F", "name": "fluorine atom", "spins": {"F": "doublet", "F⁺": "triplet", "F⁻": "singlet"}, "in_ωB97M-V_eV": {"adiabatic ionisation energy": 17.43, "adiabatic electron affinity": 3.34}}], "thresholds": [{"bond dissociation energy at 0 K": "MoSF → MoS + F", "eV": {"ωB97M-V": 5.66, "PBE0-D3(BJ)": 5.48, "r²SCAN-D4": 5.67, "B2GP-PLYP-D3(BJ)": 5.73, "CCSD(T)": 5.71}, "agreement": "They agree on its sign, and span 0.25 eV (4% of ωB97M-V's).", "of_which_eV": {"zero-point": -0.05, "spin–orbit": -0.04}}, {"dissociative ionisation": "e⁻ + MoSF → MoS⁺ + F + 2 e⁻", "eV": {"ωB97M-V": 13.0, "PBE0-D3(BJ)": 12.92, "r²SCAN-D4": 13.13, "B2GP-PLYP-D3(BJ)": 13.05, "CCSD(T)": 12.97}, "agreement": "They agree on its sign, and span 0.21 eV (2% of ωB97M-V's).", "of_which_eV": {"zero-point": -0.05, "spin–orbit": 0.0}, "dissociation_energy_of_MoSF⁺_into_these_in_ωB97M-V_eV": 4.57}, {"dissociative ionisation": "e⁻ + MoSF → MoS + F⁺ + 2 e⁻", "eV": {"ωB97M-V": 23.08, "PBE0-D3(BJ)": 22.91, "r²SCAN-D4": 23.19, "B2GP-PLYP-D3(BJ)": 23.1, "CCSD(T)": 23.03}, "agreement": "They agree on its sign, and span 0.28 eV (1% of ωB97M-V's).", "of_which_eV": {"zero-point": -0.05, "spin–orbit": -0.04}, "dissociation_energy_of_MoSF⁺_into_these_in_ωB97M-V_eV": 14.66}, {"dissociative attachment": "e⁻ + MoSF → MoS⁻ + F", "eV": {"ωB97M-V": 4.1, "PBE0-D3(BJ)": 3.93, "r²SCAN-D4": 4.08, "B2GP-PLYP-D3(BJ)": 4.21, "CCSD(T)": 4.19}, "agreement": "They agree on its sign, and span 0.28 eV (7% of ωB97M-V's).", "of_which_eV": {"zero-point": -0.06, "spin–orbit": 0.0}, "dissociation_energy_of_MoSF⁻_into_these_in_ωB97M-V_eV": 5.82}, {"dissociative attachment": "e⁻ + MoSF → MoS + F⁻", "eV": {"ωB97M-V": 2.32, "PBE0-D3(BJ)": 2.26, "r²SCAN-D4": 2.38, "B2GP-PLYP-D3(BJ)": 2.38, "CCSD(T)": 2.36}, "agreement": "They agree on its sign, and span 0.12 eV (5% of ωB97M-V's).", "of_which_eV": {"zero-point": -0.05, "spin–orbit": -0.04}, "dissociation_energy_of_MoSF⁻_into_these_in_ωB97M-V_eV": 4.04}, {"ion pair": "e⁻ + MoSF → MoS⁺ + F⁻ + e⁻", "eV": {"ωB97M-V": 9.66, "PBE0-D3(BJ)": 9.7, "r²SCAN-D4": 9.84, "B2GP-PLYP-D3(BJ)": 9.7, "CCSD(T)": 9.63}, "agreement": "They agree on its sign, and span 0.21 eV (2% of ωB97M-V's).", "of_which_eV": {"zero-point": -0.05, "spin–orbit": 0.0}}]}], "notes": ["In ωB97M-V the lowest dissociative ionisation here is e⁻ + MoSF → MoF⁺ + S + 2 e⁻, at 12.30 eV. It's the lowest in the other methods too.", "In ωB97M-V the lowest dissociative attachment here is e⁻ + MoSF → MoF + S⁻, at 2.31 eV. Another is lower in PBE0-D3(BJ), r²SCAN-D4, B2GP-PLYP-D3(BJ) and CCSD(T)."]}, "structures": [{"species": "MoSF", "spin": "quartet", "⟨S²⟩_in_ωB97M-V": 3.83, "spins_relaxed": ["doublet", "quartet"], "starts_relaxed": {"by the learned potential": 18, "by DFT": 10}, "in_ωB97X-D3(BJ)": {"parts": [{"part": "Mo", "count": 1, "Hirshfeld_charge_e": 0.57, "Hirshfeld_spin": 3.06}, {"part": "S", "count": 1, "distances_Å": {"Mo–S": 2.086}, "Hirshfeld_charge_e": -0.27, "Hirshfeld_spin": -0.12}, {"part": "F", "count": 1, "distances_Å": {"Mo–F": 1.884}, "Hirshfeld_charge_e": -0.3, "Hirshfeld_spin": 0.06}], "angles_degrees": {"F–Mo–S": [141]}, "zero_point_energy_eV": 0.084, "harmonic_wavenumbers_cm⁻¹": "124 580 646", "atoms_Å": "Mo 0.000 0.000 0.000; S 1.975 0.465 0.484; F -1.536 0.752 -0.791"}}, {"species": "MoSF⁺", "spin": "triplet", "⟨S²⟩_in_ωB97M-V": 2.07, "spins_relaxed": ["singlet", "triplet", "quintet"], "electronic_energies_of_other_low_spins_over_this_one_eV": {"singlet": {"ωB97M-V": 0.38, "PBE0-D3(BJ)": 0.38, "r²SCAN-D4": 0.29, "B2GP-PLYP-D3(BJ)": 0.07, "note": "This is a mixture of spins (⟨S²⟩ is 1.00 in ωB97M-V), so the pure singlet's gap may differ much. It's probably about twice as large."}}, "starts_relaxed": {"by the learned potential": 44, "by DFT": 17}, "in_ωB97X-D3(BJ)": {"parts": [{"part": "Mo", "count": 1, "Hirshfeld_charge_e": 1.06, "Hirshfeld_spin": 2.12}, {"part": "S", "count": 1, "distances_Å": {"Mo–S": 2.026}, "Hirshfeld_charge_e": 0.11, "Hirshfeld_spin": -0.21}, {"part": "F", "count": 1, "distances_Å": {"Mo–F": 1.814}, "Hirshfeld_charge_e": -0.17, "Hirshfeld_spin": 0.08}], "angles_degrees": {"F–Mo–S": [115]}, "zero_point_energy_eV": 0.095, "harmonic_wavenumbers_cm⁻¹": "153 642 738", "atoms_Å": "Mo 0.000 0.000 0.000; S 1.954 0.535 0.036; F -1.022 0.872 -1.219"}}, {"species": "MoSF⁻", "spin": "quintet", "⟨S²⟩_in_ωB97M-V": 6.03, "spins_relaxed": ["singlet", "triplet", "quintet"], "electronic_energies_of_other_low_spins_over_this_one_eV": {"triplet": {"ωB97M-V": 0.03, "PBE0-D3(BJ)": 0.38, "r²SCAN-D4": 0.47, "B2GP-PLYP-D3(BJ)": 0.02}, "singlet": {"ωB97M-V": 0.44, "PBE0-D3(BJ)": 0.66, "r²SCAN-D4": 0.54, "B2GP-PLYP-D3(BJ)": 0.33, "note": "This is a mixture of spins (⟨S²⟩ is 1.00 in ωB97M-V), so the pure singlet's gap may differ much."}}, "starts_relaxed": {"by the learned potential": 60, "by DFT": 24}, "in_ωB97X-D3(BJ)": {"parts": [{"part": "Mo", "count": 1, "Hirshfeld_charge_e": 0.09, "Hirshfeld_spin": 3.79}, {"part": "S", "count": 1, "distances_Å": {"Mo–S": 2.19}, "Hirshfeld_charge_e": -0.68, "Hirshfeld_spin": 0.12}, {"part": "F", "count": 1, "distances_Å": {"Mo–F": 1.969}, "Hirshfeld_charge_e": -0.41, "Hirshfeld_spin": 0.09}], "angles_degrees": {"F–Mo–S": [134]}, "zero_point_energy_eV": 0.07, "harmonic_wavenumbers_cm⁻¹": "114 486 530", "atoms_Å": "Mo 0.000 0.000 0.000; S 2.039 0.660 0.450; F -1.562 0.874 -0.820"}}], "notes_on_the_results": {"doubts": ["ωB97M-V is 0.48 eV from CCSD(T) for e⁻ + MoSF → MoF⁺ + S⁻ + e⁻ (and over 0.35 eV for 1 more threshold), so the main value is unsure.", "CCSD(T) is unsure, since its triples move it by 0.66 eV for e⁻ + MoSF → MoF + S⁺ + 2 e⁻ (and over 0.6 eV for 2 more thresholds).", "In the reference determinant of CCSD(T), MoSF⁺ is a mixture of spins (⟨S²⟩ is 2.18, against 2.00 for a pure triplet), which makes CCSD(T) and B2GP-PLYP-D3(BJ) less sure.", "The triplet of MoSF⁻ lies too close to its quintet to be sure of its spin.", "The methods disagree on the spin of MoF⁻: the septet is lower in r²SCAN-D4, by up to 0.07 eV. The relaxed MoF⁻ is taken as the quintet in every method.", "In the reference determinant of CCSD(T), MoS⁺ is a mixture of spins (⟨S²⟩ is 4.11, against 3.75 for a pure quartet), which makes CCSD(T) and B2GP-PLYP-D3(BJ) less sure.", "In the reference determinant of CCSD(T), MoSF⁺ at the neutral's structure is a mixture of spins (⟨S²⟩ is 2.27, against 2.00 for a pure triplet), which makes CCSD(T) and B2GP-PLYP-D3(BJ) less sure.", "In the reference determinant of B2GP-PLYP-D3(BJ), MoSF at the anion's structure is a mixture of spins (⟨S²⟩ is 4.26, against 3.75 for a pure quartet), which makes B2GP-PLYP-D3(BJ) less sure."]}, "run_times": ["search over shapes, conformers and spins, with the learned potential OrbMol-v2, 2 runs (2 to 3 atoms): 12 to 13 s each on 4 vCPUs (AMD EPYC).", "ωB97X-D3(BJ) relaxations of a neutral species, with its vibrations, and its single points in four functionals and with spin–orbit coupling, and its ions at that structure, its Hartree–Fock orbitals and its dipole in small fields, in PySCF, 5 runs (1 to 3 atoms): 14 to 505 s each on 4 vCPUs (AMD EPYC, Intel Xeon).", "CCSD(T) in a quadruple-zeta basis, in PySCF, 9 runs (2 to 3 atoms): 30 to 304 s each on 8 vCPUs (AMD EPYC, Intel Xeon).", "search over the ions' shapes, conformers and spins, with the learned potential OrbMol-v2 (3 atoms): 18 s on 4 vCPUs (Intel Xeon).", "ωB97X-D3(BJ) relaxations of a cation, with its vibrations, and its single points in four functionals and with spin–orbit coupling, in PySCF, 5 runs (1 to 3 atoms): 10 to 656 s each on 4 vCPUs (AMD EPYC).", "ωB97X-D3(BJ) relaxations of an anion, with its vibrations, and its single points in four functionals and with spin–orbit coupling, in PySCF, 5 runs (1 to 3 atoms): 13 to 709 s each on 4 vCPUs (AMD EPYC).", "CCSD(T) in a quadruple-zeta basis, in PySCF, 9 runs (1 to 2 atoms): 6 to 263 s each on 4 vCPUs (AMD EPYC, Intel Xeon)."]}